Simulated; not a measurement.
{"formula": "C5H11IN2OS", "space_group": "P-1", "property": "Bader charges", "method": {"name": "r²SCAN+rVV10, with Bader's analysis of the density", "program": "our DFT code", "known_error": "In our tests on over 100 crystals, our DFT code's and VASP's mean charges of an element differed by 0.01 e in the median, and by about 0.3 e at most, in perchlorates, where our DFT code's match a calculation with all the electrons."}, "notes": ["Sites are numbered by element in the order of the structure's list, and are given only where an element's atoms differ by 0.05 e or more.", "A Bader charge is not an oxidation state: in a salt it's usually smaller, and in an alloy it also counts how the atoms share the space.", "Our own script averages the atoms' charges, and gives any maximum of the density on a bond between two like atoms of a non-metal or metalloid to those atoms.", "The values leave out spin–orbit coupling.", "The remaining notes are on the crystal's structure and ground state.", "In a crystal of molecules, the gap in r²SCAN+rVV10 was typically 35 to 45% narrower than by G₀W₀ in our tests."], "structure": {"cell": {"a": 7.274, "b": 8.585, "c": 8.257, "alpha": 114.15, "beta": 89.94, "gamma": 102.24}, "sites": [["C", "2i", -0.0033, 0.244, 0.4705], ["C", "2i", 0.0284, 0.0247, 0.7657], ["C", "2i", 0.133, 0.2048, 0.8852], ["C", "2i", 0.1488, 0.0567, 0.2246], ["C", "2i", 0.3047, 0.9649, 0.5807], ["H", "2i", 0.0425, 0.4796, 0.679], ["H", "2i", 0.0416, 0.2668, 0.9844], ["H", "2i", 0.1775, 0.2859, 0.8125], ["H", "2i", 0.1893, 0.6466, 0.3481], ["H", "2i", 0.2458, 0.0034, 0.1294], ["H", "2i", 0.2603, 0.2027, 0.9542], ["H", "2i", 0.3008, 0.9402, 0.4401], ["H", "2i", 0.3652, 0.1031, 0.6618], ["H", "2i", 0.3817, 0.6384, 0.1221], ["H", "2i", 0.3902, 0.8854, 0.606], ["H", "2i", 0.4592, 0.543, 0.222], ["O", "2i", 0.397, 0.6381, 0.2394], ["N", "2i", 0.0571, 0.6325, 0.3931], ["N", "2i", 0.113, 0.9169, 0.624], ["S", "2i", 0.2148, 0.2695, 0.3893], ["I", "2i", 0.3528, 0.6955, 0.8432]], "relaxed_in": "r²SCAN+rVV10", "starting_structure": "a measured one from the Crystallography Open Database"}, "values": {"mean_charges_e": {"C": 0.29, "H": 0.25, "O": -1.22, "N": -1.33, "S": 0.35, "I": -0.68}, "charges_of_unlike_sites_e": {"C1": 1.02, "C2": 0.39, "C3": -0.01, "C4": -0.21, "C5": 0.28, "H1": 0.47, "H2": 0.06, "H3": 0.05, "H4": 0.54, "H5": 0.15, "H6": 0.06, "H7": 0.06, "H8": 0.11, "H9": 0.58, "H10": 0.08, "H11": 0.59}, "mean_basin_volumes_Å3": {"C": 9.4, "H": 4.9, "O": 20.4, "N": 13.6, "S": 25.6, "I": 52.7}}, "ground_state": {"method": "r²SCAN+rVV10", "program": "our DFT code", "energy_above_hull_meV_per_atom": 135, "magnetic_order": "none"}, "run_times": {"this_property": ["Our DFT code, r²SCAN+rVV10 single point with Bader charges (42 atoms, 96 k-points): 31 s on 16 vCPUs (AMD EPYC)."]}}